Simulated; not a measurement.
{"formula": "Nb5Ni", "space_group": "Cmmm", "property": "electric field gradients and quadrupole couplings", "method": {"name": "r²SCAN", "program": "our DFT code", "known_error": "In our tests on 74 crystals, 83 quadrupole couplings of various elements lay typically 10% from the measured ones, and within 25% four times in five, though small ones can be far off."}, "notes": ["The gradients are for atoms at rest. Vzz is the tensor's principal value of largest size. A coupling is the size of eQVzz/h, for the isotope's tabulated quadrupole moment Q (Stone, IAEA, INDC(NDS)-0833, 2021). A site's number counts its element's sites in the structure's order.", "The gradient at Ni is less sure than the known error says. In our repeats of gradients over 0.3 × 10²¹ V/m² that passed our other checks, our DFT code's and VASP's sizes differed by over a quarter at 17 of 48 sites of Ni and 12 of 44 of Ir, against 4% of all others."], "caution": "Some of these results are doubtful; see the notes after them.", "values": {"sites": {"Nb1": {"Vzz_1e21_V_per_m2": -9.16, "asymmetry": 0.01, "Vzz_axis": "along b", "isotope": "93Nb", "quadrupole_coupling_size_MHz": 70.9, "highest_NQR_line_MHz": 11.8}, "Nb2": {"Vzz_1e21_V_per_m2": 1.01, "asymmetry": 0.13, "Vzz_axis": "along a", "isotope": "93Nb", "quadrupole_coupling_size_MHz": 7.8, "highest_NQR_line_MHz": 1.3}, "Nb3": {"Vzz_1e21_V_per_m2": -2.3, "asymmetry": 0.39, "Vzz_axis": "along a", "isotope": "93Nb", "quadrupole_coupling_size_MHz": 17.8, "highest_NQR_line_MHz": 2.93}, "Ni": {"Vzz_1e21_V_per_m2": -2.17, "asymmetry": 0.18, "isotope": "61Ni", "quadrupole_coupling_size_MHz": 8.52, "highest_NQR_line_MHz": 4.28}}}, "structure": {"cell": {"a": 4.523, "b": 9.904, "c": 4.515}, "sites": [["Nb", "2a", 0, 0, 0], ["Nb", "4i", 0, 0.3375, 0], ["Nb", "4j", 0, 0.1613, 0.5], ["Ni", "2c", 0.5, 0, 0.5]], "relaxed_in": "r²SCAN", "starting_structure": "a calculated one from the Alexandria database"}, "ground_state": {"method": "r²SCAN", "program": "our DFT code", "energy_above_hull_meV_per_atom": 110, "magnetic_order": "none"}, "notes_on_the_results": {"notes": ["By Löwdin's projections, Nb1's d orbitals hold 4.57 electrons, and dxy + dx²−y² − (dxz + dyz)/2 − dz² is +0.01, with z along the axis of Vzz; Nb2's d orbitals hold 4.31 electrons, and dxy + dx²−y² − (dxz + dyz)/2 − dz² is −0.06, with z along the axis of Vzz; Nb3's d orbitals hold 4.32 electrons, and dxy + dx²−y² − (dxz + dyz)/2 − dz² is +0.08, with z along the axis of Vzz. These counts move charge from anions to cations, so they compare only between sites with like neighbours, and to about 0.03 electron. A positive imbalance makes Vzz more positive, but uneven p orbitals, which aren't counted, often outweigh it.", "At Ni, a coarser mesh of k-points may change the gradient by up to a quarter, or by 0.04 × 10²¹ V/m² where it is small.", "The remaining notes are on the crystal's structure and ground state.", "Another structure of this formula, one from Alexandria in space group Cmmm too but with its atoms arranged differently, lies 29 meV per atom below the crystal."]}, "run_times": {"this_property": ["Our DFT code, r²SCAN single point with electric field gradients (6 atoms, 3,888 k-points): 16 s on 16 vCPUs (Intel Xeon).", "Our DFT code, r²SCAN single point with electric field gradients (6 atoms, 1,792 k-points): 34 s on 4 vCPUs (Intel Xeon).", "Our DFT code, r²SCAN single point (6 atoms, 864 k-points): 21 s on 4 vCPUs (Intel Xeon).", "Together these used 7.9 vCPU-minutes."]}}